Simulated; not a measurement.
{"title": "Diffusion of Rh through TiSi, by Ti vacancies", "series": ["Guests in TiSi, on the Ti site", "Rh in silicides, on a metal's site"], "method": "Plane-wave PAW DFT in our DFT code, in a neutral periodic cell of the ideal crystal, of fixed size, at 0 K, with no zero-point energy or spin–orbit coupling. The learned potential PET-MAD-S 1.6 proposed starting structures, and gives none of the values. r²SCAN relaxed them with quicker settings: a 2×2×2 k-mesh, a smearing of 0.2 eV, coarser grids, larger cores for a host's late metals, and plane waves that fade out around 390 eV. r²SCAN's energies are single points at those structures, on a 6×6×5 mesh (interpolated from a coarser one) with that cutoff at 450 eV and a search for lower electronic and magnetic states, and are extrapolated from a smearing of 0.1 eV to none. PBEsol, RPBE and optB86b-vdW gave single points on the coarse mesh, with spin only where r²SCAN has moments and with those structures stretched to each one's own lattice, and take r²SCAN's correction for the mesh.", "search": "The potential found 19 forms and tried 84 paths between them. r²SCAN then made 15 relaxations, screened the saddles that could matter by single points, and made 10 climbing-image elastic bands, from bent starts. No saddle's vibrations were calculated. The search allows one vacancy, within 5.8 Å of the guest, and at most one host atom on a wrong site, so it leaves out clusters of vacancies. This is diffusion through the perfect lattice, while in a real film grain boundaries are often much faster.", "definitions": "The migration barrier is the highest saddle of the lowest path found on which the guest can travel without end, over the defect's lowest form. The pair has to travel as a whole, so the vacancy must also get round the guest, or leave it and come back. A binding energy is positive where the two attract. The activation energies are the highest saddle over the lone guest on its site, with and without the cost of making the vacancy, and hold at low temperature while few guests are paired. But where a vacancy costs less than the binding energy, most guests on these sites are paired in equilibrium, so the one with equilibrium vacancies counts from the pair, and equals the migration barrier. Clusters aren't allowed for. A guest that prefers another sort of site has to pay that difference too. A removed host atom goes to a reservoir at either of two limits. Each is where the host meets that pure element (hexagonal close-packed Ti; diamond-cubic Si) or, if that comes first, where the other element's vacancies cost nothing. Each method has its own limits, which are named as in r²SCAN. These are outer bounds, which ignore antisites, the host's other compounds and any that the guest would form. A relaxation volume is by how much the defect would swell the crystal at a fixed shape (which the bulk modulus also assumes), and directions are on the conventional cell's three axes.", "known_errors": "Against measurements, the main method's activation energies with equilibrium vacancies, taken at a pure element's chemical potential or midway between the two and not at these records' narrower limits, were 51% off on average (2.25 eV, and at worst 101% too high, for Mo in MoSi₂) for 10 cases in TiC, ZrC, NbC, NiAl, MoSi₂, TiSi₂, CoSi₂ and TiN, and 9 were too high. That misses our mark for the values. The other functionals erred alike. The cell's size and the search's limits explain a part. The rest, which wasn't tested, is probably that real samples are off stoichiometry, and diffuse by clusters of defects or along boundaries. So diffusion in a real film may be many decades faster. The barrier wasn't checked apart from the other terms. In tests, a final mesh 1.6 times as dense moved 9 barriers by 0.01 eV on average (0.4% of their size, and 0.03 eV at most), and 21 vacancies' formation energies by 0.03 eV on average (1.4% of their size, and 0.13 eV at most). Cells of twice the size moved 14 barriers by 0.09 eV on average (3.0% of their size, and 0.39 eV at most), and 12 vacancies' formation energies by 0.07 eV on average (2.3% of their size, and 0.29 eV at most). VASP in our DFT code's place moved 7 barriers by 0.01 eV on average (0.3% of their size, and 0.02 eV at most), and 4 vacancies' formation energies by 0.01 eV on average (0.3% of their size, and 0.02 eV at most). The search can miss a lower path or form. Of 53 routes that a test searched again, twice as hard and with other potentials, 4 ended with a saddle or a resting form over 0.1 eV lower, and 2 with one that much higher, by up to 23% of the barrier. Binding energies are less sure in proportion. The denser mesh moved 7 of them by 0.03 eV on average (9% of their size, and 0.06 eV at most), and the larger cells moved 10 by 0.04 eV (10%, and 0.14 eV at most).", "host": {"name": "TiSi", "structure": "FeB type", "space_group": "Pnma (62)", "r²SCAN lattice constants, Å": [6.507, 3.631, 4.99], "r²SCAN bulk modulus, GPa": 155, "supercell": "96 sites, at least 11.91 Å from their images", "formation energy, eV per atom": {"r²SCAN": -0.81, "PBEsol": -0.85, "RPBE": -0.74, "optB86b-vdW": -0.77}, "r²SCAN mean Bader charges, e": {"Ti": 1.26, "Si": -1.26}, "r²SCAN chemical potentials, in eV from the pure elements'": {"Ti-rich": {"Ti": 0.0, "Si": -1.61}, "Si-rich": {"Ti": -1.61, "Si": 0.0}}}, "values": {"migration barrier, eV": {"r²SCAN": 3.3, "PBEsol": 3.28, "RPBE": 3.06, "optB86b-vdW": 3.19}, "vacancy's formation energy, eV": {"against pure Ti": {"r²SCAN": 3.43, "PBEsol": 3.44, "RPBE": 3.09, "optB86b-vdW": 3.26}, "Ti-rich": {"r²SCAN": 3.43, "PBEsol": 3.44, "RPBE": 3.09, "optB86b-vdW": 3.26}, "Si-rich": {"r²SCAN": 1.82, "PBEsol": 1.74, "RPBE": 1.61, "optB86b-vdW": 1.71}}, "activation energy with equilibrium vacancies, eV": {"Ti-rich": {"r²SCAN": 6.21, "PBEsol": 6.26, "RPBE": 5.71, "optB86b-vdW": 5.99}, "Si-rich": {"r²SCAN": 4.6, "PBEsol": 4.56, "RPBE": 4.24, "optB86b-vdW": 4.44}}, "binding energy of the lowest pair, eV": {"r²SCAN": 0.52, "PBEsol": 0.46, "RPBE": 0.44, "optB86b-vdW": 0.46}, "activation energy at a fixed concentration of vacancies, eV": {"r²SCAN": 2.78, "PBEsol": 2.82, "RPBE": 2.62, "optB86b-vdW": 2.73}, "r²SCAN binding energy of a pair 5.02 Å apart, partly with the quicker settings, eV": 0.15, "the path's highest hop that moves the guest": {"in which": "the guest moves 3.12 Å", "its top over the lowest pair, eV": {"r²SCAN": 1.97, "PBEsol": 2.01, "RPBE": 1.78, "optB86b-vdW": 1.92}}, "directions": "That barrier is for travel along [0 1 0] or any equivalent. A vacancy that goes further than 5.8 Å from the guest wasn't tried, and might open more directions at that barrier.", "migration barrier in all three dimensions (an upper bound), eV": {"r²SCAN": 3.73, "PBEsol": 3.75, "RPBE": 3.45, "optB86b-vdW": 3.63}, "agreement": "r²SCAN, PBEsol, RPBE and optB86b-vdW put the migration barrier from 3.06 to 3.30 eV, a spread of 7% of r²SCAN's value."}, "rates": {"about": "Each is log₁₀ of a rate in s⁻¹, as ν exp(−E/kT) with that functional's energy. ν is 5.5 THz, the frequency in a sine-shaped well of the limiting hop's r²SCAN height, length and mass. That leaves out the entropy and the number of equivalent hops, which can add two or more decades, and an error of 0.1 eV is 0.75 decades at 400 °C.", "one pair's passages over the highest saddle": {"100 °C": {"r²SCAN": -31.8, "PBEsol": -31.6, "RPBE": -28.6, "optB86b-vdW": -30.4}, "400 °C": {"r²SCAN": -11.9, "PBEsol": -11.8, "RPBE": -10.2, "optB86b-vdW": -11.2}, "800 °C": {"r²SCAN": -2.7, "PBEsol": -2.7, "RPBE": -1.6, "optB86b-vdW": -2.2}}}, "the lowest form, in r²SCAN": {"form": "The guest is on a site of Ti, 0.08 Å from its centre. Empty site: Ti (3.2 Å from the guest).", "guest's nearest atoms' distances, Å": {"Si": [2.46, 2.49, 2.5, 2.55, 2.57, 2.71, 2.73]}, "guest's Bader charge, e": -0.68, "guest's Bader volume, Å³": 18.5, "guest's moment, μB": 0.0, "relaxation volume, Å³": -5.0, "atoms around the guest (x y z from it, Å)": "Si -0.97 0.00 -2.26; Si 1.77 1.76 0.10; Si -1.43 1.75 1.08; Si 1.73 -1.87 0.11; Si -1.39 -1.86 1.11; Si 2.36 -0.06 -1.34; Si -0.87 -0.05 2.58; Ti 0.96 1.79 -2.49; Ti 0.92 -1.86 -2.46; Ti 0.94 1.76 2.53; Ti -2.34 -1.91 -1.26; Ti 0.94 -1.89 2.54; Ti 3.22 -0.07 1.26"}, "the highest saddle, in r²SCAN": {"on a hop in which": "an atom of Ti moves 3.23 Å", "that atom's nearest atoms' distances, Å": {"Si": [2.32, 2.34, 2.98, 3.0, 3.01], "Ti": [2.92, 2.99, 2.99]}, "guest's nearest atoms' distances, Å": {"Si": [2.48, 2.48, 2.49, 2.54, 2.61, 2.66, 2.73], "Ti": [3.2, 3.21]}, "guest's Bader charge, e": -0.68, "guest's Bader volume, Å³": 18.3, "guest's moment, μB": 0.0, "relaxation volume, Å³": 1.5, "atoms around the guest (x y z from it, Å)": "Si -1.38 1.77 1.07; Si -0.69 0.05 -2.39; Si 1.76 1.76 0.07; Si -1.37 -1.84 1.09; Si 1.73 -1.95 0.15; Si 2.41 -0.17 -1.12; Si -0.86 -0.03 2.59; Ti -2.29 -1.83 -1.30; Ti 0.95 1.78 2.50; Ti 0.96 -1.89 -2.44; Ti -2.34 1.81 -1.32; Ti 0.94 -1.87 2.54; Ti -3.25 -0.04 1.15; Ti 3.23 -0.06 1.29"}, "path": {"about": "Energies here are r²SCAN's with the quicker settings, over form A, which is the lowest with the final ones. These hops can be repeated without end, and each round advances the guest by 3.63 Å along [0 1 0] on average.", "forms": {"A": {"energy, eV": 0.0, "form": "The guest is on a site of Ti, 0.08 Å from its centre. Empty site: Ti (3.2 Å from the guest)."}, "B": {"energy, eV": 0.12, "form": "The guest is on a site of Ti, 0.08 Å from its centre. Empty site: Ti (3.2 Å from the guest)."}, "C": {"energy, eV": 0.33, "form": "The guest is on a site of Ti, 0.01 Å from its centre. Empty site: Ti (5.0 Å from the guest)."}, "D": {"energy, eV": 0.13, "form": "The guest is on a site of Ti, 0.08 Å from its centre. Empty site: Ti (3.2 Å from the guest)."}, "E": {"energy, eV": 0.19, "form": "The guest is on a site of Ti, 0.09 Å from its centre. Empty site: Ti (3.4 Å from the guest)."}}, "hops": [{"from": "B", "to": "C", "in which": "an atom of Ti moves 3.23 Å", "top, eV": 3.26}, {"from": "C", "to": "B", "in which": "an atom of Ti moves 3.23 Å", "top, eV": 3.26}, {"from": "B", "to": "D", "in which": "the guest moves 3.12 Å", "top, eV": 1.97}, {"from": "D", "to": "E", "in which": "an atom of Ti moves 3.25 Å", "top, eV": 3.19}, {"from": "E", "to": "D", "in which": "an atom of Ti moves 3.25 Å", "top, eV": 3.19}, {"from": "D", "to": "B", "in which": "the guest moves 3.12 Å", "top, eV": 1.97}]}, "run_times": ["r²SCAN relaxation of the perfect supercell, in our DFT code (96 atoms): 67 s on 16 vCPUs (AMD EPYC).", "r²SCAN single points at the full cutoff, on the fine mesh with a search for lower electronic states, and on the coarse mesh, in our DFT code, 11 runs (95 to 96 atoms): 24 to 41 s each on one H100.", "single points in PBEsol, RPBE, optB86b-vdW, in our DFT code, 4 runs (95 to 96 atoms): 10 to 49 s each on one H100.", "relaxations of a reference crystal or molecule in each functional, in our DFT code, 8 runs (1 to 8 atoms): 6 to 63 s each on 8 vCPUs (AMD EPYC).", "a search for forms and paths with the learned potential PET-MAD-S 1.6, which only proposes structures (95 atoms): 623 s on 8 vCPUs (Intel Xeon).", "a stretch of the search for the lowest path, which is many r²SCAN relaxations and elastic bands, in our DFT code (95 atoms): 166 s on one H100.", "a search for single sites' forms with the learned potential PET-MAD-S 1.6, which only proposes structures, 2 runs (95 to 96 atoms): 89 to 288 s each on 4 vCPUs (AMD EPYC, Intel Xeon).", "r²SCAN relaxations of one site, in our DFT code, 2 runs (95 to 96 atoms): 77 to 178 s each on 8 vCPUs (AMD EPYC, AMD EPYC 9755)."]}